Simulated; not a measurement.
{"property": "XPS core-level shifts at a defect", "host": "rutile GeO₂", "formula": "GeO2", "space_group": "P4_2/mnm", "defect": "N on a site of O next to an interstitial H", "symbol": "N_O–H_i(0)", "charge": 0, "series": ["Core-level shifts of N in rutile GeO₂", "Core-level shifts of the host's atoms around a guest on a site of O next to an interstitial H in rutile GeO₂"], "method": "Every value is calculated by DFT, and not measured, in the plane-wave PAW program VASP 6.6.1. The cell has 144 sites, on a lattice from r²SCAN in our DFT code, with one mean-value k-point, a cutoff of 410 eV, a finer grid for the density than usual and the PAW files Ge_d_GW, H, N and O. The start is the lowest state of this charge in an earlier search of many sites, shapes and spins, in r²SCAN and HSE06. Its relaxation is in the meta-GGA r²SCAN, as a closed shell. That state's bonds, charges and core levels are used to choose at most three atoms, within 5.5 Å of the defect. On that structure, r²SCAN, the screened hybrid HSE06 and the GGA PBEsol give each one's binding energy as the difference of two total energies (ΔSCF), without and with a whole core hole. Its electron leaves the cell, the valence electrons relax, and the atoms and the other core electrons are held. The hole has no spin, and there is no spin–orbit coupling. Such an energy holds a constant of the PAW file, so only its shift is given, from a reference in the same supercell. Our own code aligns each cell with the perfect one by its far atoms' core levels, and takes out the potential of a charged defect's images, as Kumagai and Oba's point charges (Phys. Rev. B 89, 195205) in the crystal's calculated static permittivity. Bader charges are from critic2, with the smooth valence density summed in the whole density's basins, so they can differ from all-electron ones. The warm-ups start from neutral atoms' density, which in a charged cell draws a harmless warning from VASP's mixer (BRMIX).", "definitions": "A positive shift is to a higher binding energy. It's that between two peaks of one sample, with one Fermi level, in the limit of few defects. A defect that moves the Fermi level also moves all the peaks together, which isn't counted. A charged defect's own potential is counted, with no screening by free carriers or by a nearby defect of the other sign. The initial-state part is from the Kohn–Sham core level in the ground state, and the screening part is the rest, which is negative where the electrons screen the hole better than at the reference. The final state is the one that an SCF with a closed shell reached, and there are no satellites, widths or intensities. Few atoms lie beside a dilute defect, so a shift doesn't show that its peak could be seen. A small v is a vacancy.", "lab_check": "This method missed its lab check, whose mark was a mean miss of 25%. On 36 shifts of a host's atom with one or two known bonds changed, r²SCAN's mean miss was 0.63 eV, or 56% of the measured shifts' mean size (59% in HSE06 and 52% in PBEsol). Of the 34 that were measured at 0.3 eV or more, it gave 33 the right sign and 1 almost no shift, but it gave the smaller shift of Si–H in silicon the wrong sign. All are lines of O, C, Si, Ge or As, so no metal's line was checked, and none was measured at a lone defect in a bulk crystal. They are of the same bond at a surface, at an interface or in a film, where its strain, screening and charge differ. Our shift was too large in 13 of the 14 where our defect was charged (mostly O–H), and too small in 15 of the 22 where it was neutral. On 6 shifts between two forms of a guest, mostly in heavily doped or implanted samples, r²SCAN's mean miss was 2.55 eV (89%), with every sign right. Most of that miss is from two shifts in SiO₂ between forms of opposite charge, which it made about 2.5 times too large.", "known_error": "In our tests in r²SCAN, a cell about twice as large moved 35 shifts at 16 charged defects by a mean 0.02 eV (1.5% of their mean size) and at most 0.08, and 12 shifts at 6 neutral ones by a mean 0.04 eV (6%) and at most 0.15, at a deep defect in silicon. A cutoff of 600 eV with harder PAW files for the light elements moved 20 shifts by a mean 0.01 eV (0.7%). Like atoms' core levels in the perfect cells differ by up to 0.04 eV, and mostly by under 0.01, so a shift of under 0.1 eV means little. Searching 61 defects again, with three times the random moves, found a lower state at 7 of their 183 stable charges (4%).", "notes": ["H has no core level."], "lines": [{"line": "N 1s", "atom": "N1", "which": "the defect's own N", "neighbours_in_r²SCAN": "1 H at 1.02 Å, 3 Ge at 1.92 to 1.93 Å and 1 O at 2.49 Å", "Bader_charge_in_r²SCAN_e": -1.5, "against": "the line of N_O(-1) in the same crystal", "shift_eV": {"r²SCAN": 2.22, "HSE06": 2.23, "PBEsol": 2.06}, "agreement_between_methods": "The three methods agree on the sign. They span 0.17 eV, or 8% of their mean size.", "parts_in_r²SCAN_eV": {"initial_state": 2.04, "screening": 0.18}, "alignment_and_images_included_in_r²SCAN_eV": 0.3, "reference_sites_in_r²SCAN": [{"neighbours": "3 Ge at 1.82 Å", "Bader_charge_e": -1.61}]}, {"line": "Ge 2p", "atom": "Ge3", "which": "the Ge whose bonds the defect changes most, or one of several such, which is on or near a site of its own, 1.9 Å from the nearest part of the defect", "neighbours_in_r²SCAN": "5 O at 1.87 to 1.95 Å and 1 N at 1.92 Å", "Bader_charge_in_r²SCAN_e": 2.52, "against": "the line of Ge in the perfect crystal", "shift_eV": {"r²SCAN": -0.2, "HSE06": -0.21, "PBEsol": -0.19}, "agreement_between_methods": "The three methods agree on the sign. They span 0.02 eV, or 10% of their mean size.", "parts_in_r²SCAN_eV": {"initial_state": -0.13, "screening": -0.07}, "alignment_and_images_included_in_r²SCAN_eV": 0.03, "reference_sites_in_r²SCAN": [{"neighbours": "6 O at 1.88 to 1.91 Å", "Bader_charge_e": 2.58}]}, {"line": "O 1s", "atom": "O6", "which": "of the O at and around the defect, the one with the largest initial-state shift, which is on or near a site of its own, 2.0 Å from the nearest part of the defect", "neighbours_in_r²SCAN": "3 Ge at 1.89 to 1.94 Å", "Bader_charge_in_r²SCAN_e": -1.3, "against": "the line of O in the perfect crystal", "shift_eV": {"r²SCAN": 0.05, "HSE06": 0.05, "PBEsol": 0.06}, "agreement_between_methods": "The three methods agree that it's within 0.1 eV of zero. They span 0.01 eV.", "parts_in_r²SCAN_eV": {"initial_state": 0.14, "screening": -0.09}, "alignment_and_images_included_in_r²SCAN_eV": 0.03, "reference_sites_in_r²SCAN": [{"neighbours": "3 Ge at 1.88 to 1.91 Å", "Bader_charge_e": -1.29}]}], "structure_in_r²SCAN": {"shape": "One N lies on a 3-fold site of O, with 1 H at 1.02 Å, 3 Ge at 1.92 to 1.93 Å and 1 O at 2.49 Å. One H lies between the sites, with 1 N at 1.02 Å, 5 O at 1.98 to 2.33 Å and 3 Ge at 2.20 to 2.30 Å. Those two atoms are 1.02 Å apart.", "largest_force_eV_per_Å": 0.02, "triplet_above_the_closed_shell_at_this_structure_and_k_point_eV": 3.32, "nearest_and_most_shifted_atoms": {"columns": "atom, x, y and z (Å from the defect's middle), Bader charge (e), and initial-state shift (eV; Ge 2p, N 1s and O 1s) from its own site in the perfect crystal, or for one of the defect's own atoms from its reference", "rows": ["N1 -0.326 0.393 0.000 -1.50 +2.04", "H2 0.326 -0.393 0.000 +0.46 –", "Ge3 0.443 1.394 -1.443 +2.52 -0.13", "Ge4 0.443 1.394 1.442 +2.52 -0.13", "Ge5 -1.831 -0.820 0.000 +2.53 -0.13", "O6 1.280 -2.132 0.000 -1.30 +0.14", "O7 1.843 0.042 1.440 -1.30 -0.09", "O8 1.843 0.043 -1.440 -1.30 -0.09", "O9 -0.939 -1.711 1.445 -1.30 -0.11", "O10 -0.939 -1.711 -1.445 -1.30 -0.11", "Ge11 2.714 -0.823 0.000 +2.57 +0.06", "O12 1.314 2.263 0.000 -1.29 -0.13", "O13 -2.647 0.028 1.453 -1.30 -0.02", "O14 -2.647 0.028 -1.453 -1.30 -0.02", "O15 -0.913 2.722 -1.431 -1.30 +0.05", "O16 -0.913 2.722 1.431 -1.30 +0.05"]}, "references": {"N_O(-1)": "One N lies on a 3-fold site of O, with 3 Ge at 1.82 Å."}, "primitive_cell_Å": ["0.0000 0.0000 2.8701", "4.4116 0.0000 0.0000", "0.0000 4.4116 0.0000"], "supercell_matrix": [[3, 0, 2], [-3, 2, 0], [-3, 0, 2]], "nearest_image_Å": 12.3}, "run_times": ["r²SCAN relaxation in VASP, with core levels and a triplet's single point, 2 runs (144 to 145 atoms): 763 to 1,053 s each on 16 vCPUs (AMD EPYC, Intel Xeon).", "r²SCAN relaxation of the perfect cell in VASP, with core levels (144 atoms): 446 s on 16 vCPUs (AMD EPYC).", "r²SCAN single point in VASP, and its Bader charges in critic2, 3 runs (144 to 145 atoms): 294 to 530 s each on 16 vCPUs (AMD EPYC, Intel Xeon).", "r²SCAN single points without a core hole and with each, in VASP, from a semilocal warm-up, 4 runs (144 to 145 atoms): 334 to 875 s each on 16 vCPUs (Intel Xeon).", "HSE06 single point without a core hole, in VASP, from a semilocal warm-up, 3 runs (144 to 145 atoms): 1,291 to 1,710 s each on 16 vCPUs (AMD EPYC).", "HSE06 single point with a core hole, in VASP, from a semilocal warm-up, 6 runs (144 to 145 atoms): 765 to 1,650 s each on 16 vCPUs (AMD EPYC, Intel Xeon).", "PBEsol single points without a core hole and with each, in VASP, from a semilocal warm-up, 4 runs (144 to 145 atoms): 226 to 692 s each on 16 vCPUs (AMD EPYC, Intel Xeon).", "PBEsol single point without a core hole, in VASP, from a semilocal warm-up (144 atoms): 263 s on 16 vCPUs (AMD EPYC)."]}